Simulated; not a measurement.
{"formula": "Cs2AgVBr6", "space_group": "Fm-3m", "property": "band gap", "method": {"name": "HSE06, without phonons or spin–orbit coupling", "program": "our DFT code", "known_error": "In our tests on 44 magnetic insulators of 3d metals, HSE06 missed the measured gap, mostly an edge of absorption, by 0.7 eV on average, and was usually too wide."}, "notes": ["Whether the gap is direct is judged in the zone of the magnetic cell, which is twice as large as the crystal's primitive cell and folds its bands.", "Excitations within a partly filled d shell can absorb light far below this gap.", "The remaining notes are on the crystal's structure and ground state.", "r²SCAN+U+rVV10 can choose the wrong magnetic order, or give one to a crystal that really has none."], "values": {"band_gap_eV": 2.51, "gap_type": "direct", "least_direct_gap_eV": 2.51, "sizes_of_the_largest_moments_within_atomic_spheres_μB": {"V": 1.86}}, "structure": {"cell": {"a": 10.742}, "sites": [["Cs", "8c", 0.25, 0.25, 0.25], ["Ag", "4a", 0, 0, 0], ["V", "4b", 0.5, 0.5, 0.5], ["Br", "24e", 0.2616, 0, 0]], "relaxed_in": "r²SCAN+U+rVV10 (U = 1 eV on V)", "starting_structure": "a calculated one from the Open Quantum Materials Database"}, "ground_state": {"method": "r²SCAN+U+rVV10", "program": "our DFT code", "energy_above_hull_meV_per_atom": 5, "band_gap_eV": 1.48, "magnetic_order": "antiferromagnetic"}, "repeats": [{"of": "a hybrid functional", "report": ["VASP repeated HSE06 on the ground state's structure, at the same band edges, and found a gap of 2.53 eV. It ran on a coarse k-mesh. Its gap is corrected by the change in our DFT code's from that mesh to a finer one, which is −0.01 eV and is included in that figure.", "Moments in HSE06: V 1.86 (1.87 before) μB, with a net moment of 0.00 μB per formula unit."], "run_times": {"this_calculation": ["Our DFT code, HSE06 single point with band energies (20 atoms, 3 k-points, bands at 2 k-points, spin-polarised): 38 s on 16 vCPUs (Intel Xeon)."]}}], "notes_on_the_results": {"notes": ["The remaining notes are on the crystal's structure and ground state.", "The spins lie 7.6 Å or more apart and hardly couple, so they would be paramagnetic at all but the lowest temperatures."]}, "run_times": {"this_property": ["Our DFT code, HSE06 single point with band energies (20 atoms, 15 k-points, bands at 7 k-points, spin-polarised): 2.9 min on 16 vCPUs (Intel Xeon)."]}}